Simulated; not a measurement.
{"formula": "YPd2Al2", "space_group": "I4/mmm", "property": "orbital make-up of the electronic states", "method": {"name": "r²SCAN, with Löwdin's projections of the states", "program": "our DFT code", "known_error": "In our tests on 61 crystals, our DFT code and VASP agreed within 0.05 eV on a centre and 1 point on a share nine times in ten, but another choice of orbitals often changes a share by 10 to 60% of itself, and typically moves a centre by 0.1 eV, or by 0.3 for an early metal's d and 0.7 for a metal's p."}, "notes": ["Our DFT code projects the states on free atoms' orbitals, made orthogonal by Löwdin's method, and our own script averages over energy, so counts and shares are approximate.", "A shell's centre is the mean energy of the middle 80% of its filled states, over all its element's atoms, and its marks are the means around their 10% and 90% points. Its count includes its share of the bonds, so a formally empty shell has one too.", "Energies are from the Fermi level, and states are counted down to −12 eV, or −17 for Y 4d and Al 3p. A shell may have gaps between its marks, so its centre is a mean and needn't be a level. Weight in a distant band can pull a mark far out, and the centre too.", "Densities of states are of both spins, and are converged to about 5%, except beside narrow peaks and in dips. Those at the Fermi level are averaged over about 0.1 eV, so beside a steep edge they take in its tail.", "The rest of the states lies in shells that aren't named, such as most elements' outer s, or in no orbital, as between the atoms. Most metals' empty p shells aren't projected on, so their neighbours' counts and shares take in part of that weight.", "The d shell of Y is wide enough to take in part of the neighbours' states, so its weight in the filled states and at the Fermi level can be too high."], "values": {"filled_shells": {"Y 4d": {"electrons_per_atom": 1.8, "centre_eV": -2.35, "lower_mark_eV": -5.4, "upper_mark_eV": -0.2}, "Pd 4d": {"electrons_per_atom": 9.3, "centre_eV": -3.89, "lower_mark_eV": -5.1, "upper_mark_eV": -2.5}, "Al 3p": {"electrons_per_atom": 2.2, "centre_eV": -3.44, "lower_mark_eV": -7.0, "upper_mark_eV": -0.5}}, "states_at_the_fermi_level_per_eV_per_atom": 0.53, "mean_states_per_eV_per_atom_in_ranges_from_the_fermi_level": {"−1.5 to 0 eV": 0.47, "−0.3 to 0 eV": 0.52, "0 to 0.3 eV": 0.58, "0 to 1.5 eV": 0.5}, "shares_at_the_fermi_level_percent": {"Al 3p": 37, "Y 4d": 30, "Pd 4d": 17, "the rest": 16}, "states_at_the_fermi_level_per_eV_per_atom_of_its_element": {"Y 4d": 0.79, "Pd 4d": 0.23, "Al 3p": 0.49}}, "structure": {"cell": {"a": 4.064, "c": 11.216}, "sites": [["Y", "2a", 0, 0, 0], ["Pd", "4e", 0, 0, 0.3811], ["Al", "4d", 0, 0.5, 0.25]], "relaxed_in": "r²SCAN", "starting_structure": "a calculated one from the Open Quantum Materials Database"}, "ground_state": {"method": "r²SCAN", "program": "our DFT code", "energy_above_hull_meV_per_atom": 62, "magnetic_order": "none"}, "notes_on_the_results": {"notes": ["Within 1.5 eV of the Fermi level the density of states, per eV and atom and averaged over about 0.1 eV, is highest (0.59) at +0.20 eV. Within 1.5 eV of the Fermi level it is lowest (0.33) at the upper end of that range.", "The remaining notes are on the crystal's structure and ground state.", "Another structure of this formula, one built by analogy in space group P4/nmm, lies 29 meV per atom below the crystal."]}, "run_times": {"this_property": ["Our DFT code, r²SCAN single point with density of states (5 atoms, 9×9×9 k-mesh, 17×17×17 k-mesh for the density of states): 23 s on 4 vCPUs (Intel Xeon)."]}}